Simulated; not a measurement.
{"formula": "Sc3CBi", "space_group": "Cmmm", "property": "electric field gradients and quadrupole couplings", "method": {"name": "r²SCAN", "program": "dft", "known_error": "In our tests on 74 crystals, none a known magnet or with a U, 83 quadrupole couplings lay typically 10% from the measured ones, but small ones can be far off, and in four salts with nearly degenerate d orbitals Fe's Mössbauer splittings were mostly 1.6 to 3 times too large."}, "notes": ["The gradients are for atoms at rest. Vzz is the tensor's principal value of largest size. A coupling is the size of eQVzz/h, for the isotope's tabulated quadrupole moment Q (Stone, IAEA, INDC(NDS)-0833, 2021, and for Bi arXiv:2503.19488). A site's number counts its element's sites in the structure's order. The gradients are calculated with harder PAW data than usual, which can change the gradients at elements other than Bi by about a tenth.", "Spin–orbit coupling is left out, which can move the gradients at and beside Bi. In our tests it moved some heavy elements' by next to nothing, and Bi's in Bi₂Se₃ by over half.", "The gradients are those of the magnetic state, whose order, uneven filling of the orbitals or slight distortion can give a site a gradient or an asymmetry that the structure's symmetry forbids. Where it makes a site's atoms differ, the largest is given. An NQR line leaves out the hyperfine field of that order, which would split it."], "caution": "Some of these results are doubtful; see the notes after them.", "structure": {"cell": {"a": 6.383, "b": 13.601, "c": 4.497}, "sites": [["Sc", "4e", 0.25, 0.25, 0], ["Sc", "4g", 0.2315, 0, 0], ["Sc", "4j", 0, 0.1288, 0.5], ["C", "4i", 0, 0.1295, 0], ["Bi", "4j", 0, 0.3652, 0.5]], "relaxed_in": "r²SCAN", "starting_structure": "a calculated one from the Alexandria database"}, "values": {"sites": {"Sc1": {"Vzz_1e21_V_per_m2": -11.7, "asymmetry": 0.05, "isotope": "45Sc", "quadrupole_coupling_size_MHz": 62.3, "highest_NQR_line_MHz": 13.4}, "Sc2": {"Vzz_1e21_V_per_m2": 3.9, "asymmetry": 0.42, "isotope": "45Sc", "quadrupole_coupling_size_MHz": 20.7, "highest_NQR_line_MHz": 4.36}, "Sc3": {"Vzz_1e21_V_per_m2": -11.5, "asymmetry": 0.5, "isotope": "45Sc", "quadrupole_coupling_size_MHz": 61.3, "highest_NQR_line_MHz": 12.8}, "C": {"Vzz_1e21_V_per_m2": -0.42, "asymmetry": 0.35}, "Bi": {"Vzz_1e21_V_per_m2": -5.87, "asymmetry": 0.09, "Vzz_axis": "along a (towards a neighbouring Sc)", "isotope": "209Bi", "quadrupole_coupling_size_MHz": 59.9, "highest_NQR_line_MHz": 9.97}}}, "ground_state": {"method": "r²SCAN", "program": "dft", "energy_above_hull_meV_per_atom": 0, "magnetic_order": "ferromagnetic", "kind_of_order_is_decided_in_this_method": false}, "notes_on_the_results": {"notes": ["By Löwdin's projections, Bi's p orbital along the axis of Vzz holds 1.34 electrons, and the two across it 1.33 each on average. These counts move charge from anions to cations, so they compare only between sites with like neighbours, and to about 0.03 electron. In our tests an imbalance of under 0.2 electron followed the gradient poorly.", "At Sc1, Sc2, Sc3 and C, a coarser mesh of k-points may change the gradient by up to a quarter, or by 0.04 × 10²¹ V/m² where it is small.", "The remaining notes are on the crystal's structure and ground state.", "The magnetic order is undecided, since the lowest states are too close to rank with confidence. DFT often gives a metal weak moments that the real one lacks, so this one's may not be real."]}, "run_times": {"this_property": ["r²SCAN single point with electric field gradients, 2 runs (10 atoms, spin-polarised, 800 eV cutoff): 6.8 min (960 k-points) and 11 min (1,944 k-points) on 32 vCPUs (AMD EPYC).", "r²SCAN single point (10 atoms, 480 k-points, spin-polarised): 49 s on 16 vCPUs (AMD EPYC).", "Together these used 9.9 vCPU-hours."]}}